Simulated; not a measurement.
{"formula": "Bi2SiO5", "space_group": "Cmc2_1", "property": "core-level shift in X-ray photoemission", "of": {"line": "Si 2p", "reference": "silicon, in space group 227"}, "method": {"name": "r²SCAN without spin–orbit coupling, with a core electron taken out of one atom in a supercell of 96 atoms, and the valence electrons relaxed (ΔSCF). Our own script subtracts the reference crystal's result", "program": "VASP 6.6.1, with our DFT code and pydefect 0.10.1 for a charged supercell's images", "known_error": "In our tests on 16 lines of oxides with a gap, 11 shifts were 0.4 to 1.5 eV above the measured ones, by 1.1 on average, and the others, which were Ti's and those of the narrow-gap Bi₂O₂Se, were up to 0.8 below them."}, "notes": ["The hole leaves the supercell charged. The screening part includes a correction of +0.41 eV for its periodic images, with the electrons' permittivity of 4.2 to 4.8 that our DFT code gives in r²SCAN.", "Where Si is bonded to oxygen or fluorine, as here, its line is less sure than usual. In our tests on oxides, a second code's shifts differed from VASP's by 0.3 to 0.5 eV.", "Counted from the valence band's top, as the known error's measurements of such crystals are too, a shift tells as much of that top as of the atom's charge. Counted from the Fermi level, as most spectra are, the line would lie higher by up to that top's real distance from the conduction band. The top is r²SCAN's, whose error differs between kinds of state, so a small shift between two crystals with unlike tops may be the functional's.", "The reference is counted from its valence band's top, so the shift is higher than it would be from its Fermi level, by up to its gap. The reference's hole is corrected for its periodic images, and that is subtracted with it.", "A positive shift is a higher binding energy than the reference's. The initial-state part is from the level's depth in the ground state, and the screening part is positive where the hole is screened less well than in the reference. Satellites, vibrations and surfaces are left out.", "The level's depth is from the crystal's own cell, and the screening part from two runs of the supercell with the same settings, with the hole and without. There the hole's atom is a species of its own, and the others may have softer PAW files.", "The reference was calculated at its measured structure.", "The remaining notes are on the crystal's structure and ground state.", "With spin–orbit coupling a gap in r²SCAN is usually too narrow, so it needn't be nearer the real one than the gap without."], "structure": {"cell": {"a": 15.236, "b": 5.49, "c": 5.34}, "sites": [["Bi", "8b", 0.1654, 0.2186, 0], ["Si", "4a", 0, 0.3223, 0.4382], ["O", "4a", 0, 0.4777, 0.7036], ["O", "8b", 0.0909, 0.1741, 0.4179], ["O", "8b", 0.2512, 0.4864, 0.2248]], "relaxed_in": "r²SCAN", "starting_structure": "a calculated one from the Materials Project"}, "values": {"binding_energy_from_the_valence_band_top_eV": 99.95, "binding_energy_shift_eV": 1.16, "initial_state_part_eV": -0.71, "screening_part_eV": 1.86, "counted_from": "the valence band's top", "reference_counted_from": "the valence band's top"}, "ground_state": {"method": "r²SCAN", "program": "our DFT code", "energy_above_hull_meV_per_atom": 11, "magnetic_order": "none"}, "notes_on_the_results": {"notes": ["The remaining notes are on the crystal's structure and ground state.", "Without spin–orbit coupling, a wide gap in r²SCAN of an oxide of Bi is typically within about 10% of the measured edge of absorption."]}, "run_times": {"this_property": ["Our DFT code, r²SCAN DFPT permittivity and Born charges with their ground state (16 atoms, 36 k-points, 36-point k-mesh for the density and further k-points of its own for the field's response): 9 s on 16 vCPUs (AMD EPYC).", "Our DFT code, r²SCAN DFPT permittivity and Born charges with their ground state (2 atoms, 9×9×9 k-mesh, 9×9×9 k-mesh for the density and further k-points of its own for the field's response): 3 s on 4 vCPUs (AMD EPYC).", "pydefect, image-charge correction, 2 runs: 2 s each on 4 vCPUs (AMD EPYC).", "Its runs, timed or not, include those on its reference."]}}